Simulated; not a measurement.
{"formula": "CsF", "space_group": "Fm-3m", "property": "the electronic and static permittivities, Born charges and optical vibrations at Γ", "method": {"name": "the dielectric response, starting from the crystal as relaxed in B3LYP", "program": "our DFT code", "run_in": "B3LYP", "as_run": ["Our DFT code calculated the response to a field and the vibrations at Γ by perturbation theory in B3LYP, for the relaxed crystal."], "by_quantity": ["birefringence: B3LYP, of the electrons alone, at long wavelengths; in size", "refractive index: B3LYP, of the electrons alone, at long wavelengths"], "in_general": "Perturbation theory gives the electronic permittivity and, except in most magnets, the Born charges. Where it can't take the ground state's functional, another stands in. Harmonic vibrations give the ions' part. Against measurements, r²SCAN's electronic permittivity was typically 5% off (HSE06's 2%), at worst 31% high or 66% low, and the top frequency 3%. Across 120 crystals, r²SCAN's static permittivity was typically 4% off below 20, and 21% above. Our DFT code gives the electrons' response and force constants. A repeat uses VASP. Our own scripts take slopes where runs give only forces or Berry phases, impose symmetry and sum rules, find the modes, and apply Gonze and Lee's formulas."}, "notes": ["Our DFT code calculated the response to a field and the vibrations at Γ by perturbation theory in B3LYP, for the relaxed crystal."], "values": {"electronic_permittivity": 2.15, "static_permittivity": 10.0, "refractive_index": 1.466, "birefringence": 0, "lowest_optical_vibration_at_Γ_in_cm⁻¹": 103, "highest_vibration_at_Γ_without_the_longitudinal_shift_in_cm⁻¹": 103, "highest_vibration_at_Γ_with_the_longitudinal_shift_in_cm⁻¹": 223}, "structure": {"cell": {"a": 6.142}, "sites": [["Cs", "4a", 0, 0, 0], ["F", "4b", 0.5, 0.5, 0.5]], "relaxed_in": "B3LYP", "starting_structure": "a measured one from the Crystallography Open Database"}, "notes_on_the_results": {"notes": ["Electronic permittivity ε∞, with the ions held: 2.15. Well below the gap and above the vibrations, the mean gives a refractive index of 1.466.", "Born charges in e, as means over directions: Cs +1.28, F −1.28.", "Static permittivity, with the ions free and the cell held: 10.0. The ions' part comes from the vibration at 103 cm⁻¹, whose kinetic energy is 87% F and 13% Cs.", "Optical vibrations at Γ, without the longitudinal shift, in cm⁻¹: 103* (×3). Those marked * are infrared-active. With the field that a long polar wave brings, the highest frequency in any direction is 223 cm⁻¹."]}, "run_times": {"this_calculation": ["Our DFT code, B3LYP DFPT Γ-point phonons with their ground state (2 atoms, 6×6×6 k-mesh): 20 s on 16 vCPUs (Intel Xeon).", "Our DFT code, B3LYP single point (2 atoms, 4×4×4 k-mesh): 5 s on 16 vCPUs (Intel Xeon).", "Our DFT code, B3LYP DFPT permittivity and Born charges with their ground state (2 atoms, 4×4×4 k-mesh): 5 s on 16 vCPUs (Intel Xeon).", "Together these used 8.0 vCPU-minutes."]}}